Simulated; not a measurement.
{"formula": "Pr2AlGe6", "space_group": "C2/m", "property": "surface energy and work function", "of": {"face": "(1 1 -1)", "terminations": ["half a plane of Ge, with Al at 0.09 Å beneath it as cut", "half a plane of Ge, with 3 Ge at 1.84 Å beneath it as cut"]}, "method": {"name": "r²SCAN on a slab", "program": "our DFT code", "known_error": "In our r²SCAN tests, work functions were 0.2 eV too low on average and up to 0.7 (37 faces of 16 crystals), and five elements' mean surface energies within 21% of measurement; compounds' are untested."}, "notes": ["The surface stress is rough: in our test on one face of a metal, it went from 0.8 to 1.9 N/m with the mesh and the thickness.", "The cut leaves half of one plane on each side, and a face that ends in a whole plane can have very different values.", "The cut breaks 14.4 Pr–Ge (3.15 to 3.40 Å), 5.8 Ge–Ge (2.48 to 2.61 Å), 4.3 Al–Ge (2.58 to 2.67 Å) and 2.9 Pr–Al (3.36 to 3.40 Å) bonds per nm², for the two new faces together.", "The slab's two sides differ, so its energy and stress are their means, and any pair of numbers is in the order of the terminations.", "The slab is bare and stoichiometric. A learned potential (PET-OMat) chose its cut and starting positions, from which r²SCAN relaxed it, with its middle held. A reconstruction may have been missed, and no other thickness was tried.", "The remaining notes are on the crystal's structure and ground state.", "Pr is calculated as trivalent, with its 4f electrons held in the core, so their moment and levels are left out. Its PAW file is pslibrary's, regenerated with an added f projector that was set by agreement with VASP."], "caution": "Some of these results are doubtful; see the notes after them.", "structure": {"cell": {"a": 8.359, "b": 8.772, "c": 10.779, "beta": 101.61}, "sites": [["Pr", "8j", 0.0867, 0.2475, 0.3361], ["Al", "4i", 0.1994, 0, 0.8054], ["Ge", "4i", 0.0705, 0, 0.1128], ["Ge", "4i", 0.1456, 0, 0.5637], ["Ge", "4i", 0.3624, 0, 0.4195], ["Ge", "4i", 0.489, 0, 0.1134], ["Ge", "8j", 0.2195, 0.2882, 0.8868]], "relaxed_in": "r²SCAN", "starting_structure": "a calculated one from the Materials Project", "slab": {"atoms": 72, "thickness_A": 11.1, "surface_cell": {"a": 11.61, "b": 12.12, "gamma": 81.1}}}, "values": {"mean_surface_energy_J_per_m2": 0.92, "work_function_eV": [4.12, 4.1], "mean_tensile_surface_stress_averaged_over_directions_N_per_m": 1.2, "outer_atoms_move_out_from_slab_middle_A": [{"Ge": 0.11}, {"Ge": {"least": -0.94, "greatest": -0.58}}]}, "ground_state": {"method": "r²SCAN", "program": "our DFT code", "energy_above_hull_meV_per_atom": 19, "magnetic_order_without_4f_moments": "none"}, "notes_on_the_results": {"notes": ["Relaxing forms new Ge–Ge bonds of 2.50 Å in place of severed ones.", "It moves Ge atoms by up to 2.1 Å, so the values are of a face that has rearranged, and may no longer end as it was cut.", "Another cut of this face gives 0.85 J/m², as the mean of its two sides."]}, "run_times": {"this_property": ["The learned potential PET-OMat, first guess at the structure, which DFT may not use (18 atoms): 10 s on 4 vCPUs (AMD EPYC).", "The learned potential PET-OMat, screening and relaxations of candidate slabs, 3 runs (at most 112 atoms): from 2.5 min (1 face) to 6.4 min (14 faces) on 16 vCPUs (Intel Xeon), summing to 11 min.", "Our DFT code, r²SCAN relaxation in a fixed cell, 6 runs (cell with vacuum): from 50 s (36 atoms, 24 k-points, 6 steps) to 6.3 min (72 atoms, 12 k-points, 8 steps) on 16 vCPUs, summing to 18 min.", "Our DFT code, r²SCAN single point, 10 runs: from 33 s (18 atoms, 81 k-points, cell with vacuum) to 2.8 min (36 atoms, 54 k-points, cell with vacuum) on 16 vCPUs, summing to 16 min.", "Together these used 12 vCPU-hours.", "These runs were for 6 cuts of its faces together."]}}